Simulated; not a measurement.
{"formula": "KTl2TcI8", "space_group": "P2/m", "property": "relaxed structure and formation energy", "method": {"name": "r²SCAN+rVV10", "program": "our DFT code", "known_error": "On layered crystals in our tests, it missed measured formation enthalpies by 0.08 eV per atom and volumes by 1.9% on average. Its competing phases and elements may have used any of our builds. Put on one zero, their energies agreed within 0.13 meV per atom in nine of ten, but about one magnetic run in fifty ended in another state."}, "notes": ["A learned potential took the relaxation's first steps, and DFT finished it. No distortion of lower symmetry was looked for, except any that an order of spins or orbitals brings, so the crystal may be unstable against one.", "The values with spin–orbit coupling rest on a further run, with no atom moved and the spins started along c. All the others leave it out. In our tests on six compounds, our DFT code and VASP differed by 0.01 eV per atom on average in the coupling's effect on the formation energy.", "The hull is built from a list of measured and predicted phases of these elements, in the same method. Most of those were relaxed by a learned potential and then loosely by DFT, which in a few left the potential's cell as it was.", "In our tests the cohesive energies of 22 transition metals missed by 0.4 eV per atom on average, and a compound carries its elements' errors in proportion.", "Without spin–orbit coupling, which lowers free atoms of Tl, Pb, Bi and Po, the cohesive energy is too high.", "The density takes Tc's mass number as 98.", "The states at the Fermi level are averaged over about 0.1 eV.", "A label such as I1 counts that element's sites, in the structure's order.", "The formation energy is relative to bcc K, hcp Tl, hcp Tc and solid I₂.", "Our list of phases has no other structure of this formula, so none was compared.", "Technetium has no stable isotope, so this crystal is radioactive.", "Without a U, r²SCAN+rVV10 can turn an insulating oxide or halide with moments into a metal.", "r²SCAN+rVV10 can give a metal moments that are too large, or that the real one lacks, and can choose the wrong order."], "structure": {"cell": {"a": 6.917, "b": 9.625, "c": 7.627, "beta": 110.75}, "sites": [["K", "1a", 0, 0, 0], ["Tl", "2k", 0, 0.2398, 0.5], ["Tc", "1b", 0, 0.5, 0], ["I", "2m", 0.3109, 0, 0.7222], ["I", "2n", 0.2396, 0.5, 0.7842], ["I", "4o", 0.2553, 0.3008, 0.2217]], "relaxed_in": "r²SCAN+rVV10", "before_relaxation": {"source": "a calculated one from the Alexandria database", "space_group": "P2/m", "cell": {"a": 7.144, "b": 9.764, "c": 8.009, "beta": 110.23}, "sites": [["K", "1a", 0, 0, 0], ["Tl", "2k", 0, 0.2447, 0.5], ["Tc", "1b", 0, 0.5, 0], ["I", "2m", 0.2906, 0, 0.7173], ["I", "2n", 0.2383, 0.5, 0.7973], ["I", "4o", 0.2415, 0.3037, 0.2161]]}}, "values": {"formation_energy_eV_per_atom": -0.566, "energy_above_hull_meV_per_atom": 63, "cohesive_energy_eV_per_atom": 2.56, "band_gap_eV": 0.0, "states_at_fermi_level_per_eV_per_atom": 0.55, "unenhanced_sommerfeld_coefficient_mJ_per_K2_per_mol_of_atoms": 1.3, "density_g_per_cm3": 5.46, "volume_Å3_per_atom": 39.57, "magnetic_order": "antiferromagnetic", "kind_of_order_is_decided_in_this_method": true, "net_moment_μB_per_formula_unit": 0.0, "formation_energy_with_spin_orbit_eV_per_atom": -0.54, "band_gap_with_spin_orbit_eV": 0.0, "states_at_fermi_level_with_spin_orbit_per_eV_per_atom": 0.59, "dimensions_of_bonding": 2, "is_polar": false, "nearest_neighbours_Å": {"Tc–I": 2.72, "Tl–I": 3.2, "K–I": 3.5}, "neighbours": {"K": "6 I (4 at 3.50 and 2 at 3.51 Å) [KI₆ octahedron, angles 68 to 112°]", "Tl": "6 I (2 at 3.20, 2 at 3.26 and 2 at 3.34 Å) [TlI₆ octahedron, angles 73 to 102°]", "Tc": "6 I (2 at 2.72 and 4 at 2.75 Å) [TcI₆ octahedron]", "I1": "2 Tl at 3.20 Å and 1 K at 3.51 Å", "I2": "1 Tc at 2.72 Å and 2 Tl at 3.34 Å", "I3": "1 Tc at 2.75 Å, 1 Tl at 3.26 Å and 1 K at 3.50 Å"}, "lowest_mixture_of_other_formulas": [{"formula": "K2TcI6", "space_group": "P2_1/c", "share_of_atoms": 0.375, "formation_energy_eV_per_atom": -0.9, "structure_is_from": "the Materials Project"}, {"formula": "Tl2TcI6", "space_group": "Fm-3m", "share_of_atoms": 0.375, "formation_energy_eV_per_atom": -0.447, "structure_is_from": "our own calculations"}, {"formula": "TlI3", "space_group": "Pnma", "share_of_atoms": 0.167, "formation_energy_eV_per_atom": -0.383, "structure_is_from": "the Materials Project"}, {"formula": "TlI", "space_group": "Cmcm", "share_of_atoms": 0.083, "formation_energy_eV_per_atom": -0.724, "structure_is_from": "the Materials Project"}], "energy_above_that_mixture_meV_per_atom": 63}, "notes_on_the_results": {"notes": ["Through its 6 I, Tl shares edges with 2 Tl and 2 Tc. Through its 6 I, Tc shares edges with 4 Tl. That count leaves out K.", "The strongest bonds, judged by their lengths, form layers, and the shortest contact between those is I–I at 3.93 Å.", "Its Fermi level lies about 0.3 eV below a gap of about 0.4 eV, with 2 holes between them for every 24 atoms."]}, "run_times": {"relaxation_and_ground_state": ["The learned potential PET-MAD, first guess at the structure, which DFT may not use (12 atoms): 11 s on 4 vCPUs (AMD EPYC).", "Our DFT code, r²SCAN+rVV10 single point, 2 runs (12 atoms): 9 s (60 k-points, light settings) and 11 s (20 k-points, spin-polarised) on 4 vCPUs (AMD EPYC).", "Our DFT code, r²SCAN+rVV10 single point, 12 runs (spin-polarised, light settings): from 5 s (12 atoms, 60 k-points) to 14 s (24 atoms, 36 k-points) on 16 vCPUs (AMD EPYC), summing to 1.8 min.", "Our DFT code, r²SCAN+rVV10 relaxation, 5 runs (spin-polarised): from 20 s (12 atoms, 210 k-points, 2 steps) to 89 s (24 atoms, 96 k-points, 2 steps) on 16 vCPUs, summing to 4.1 min.", "Our DFT code, r²SCAN+rVV10 single point with band energies (24 atoms, 96 k-points, bands at 92 k-points, spin-polarised): 86 s on 16 vCPUs (AMD EPYC).", "Our DFT code, r²SCAN+rVV10 single point with density of states (24 atoms, 24 k-points, 192-point k-mesh for the density of states, spin-polarised): 42 s on 16 vCPUs (AMD EPYC).", "Our DFT code, r²SCAN+rVV10+SOC single point with density of states (24 atoms, 24 k-points, 192-point k-mesh for the density of states): 13 min on 16 vCPUs (Intel Xeon).", "Together these used 5.6 vCPU-hours."]}}